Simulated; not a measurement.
{"formula": "Hf3TiO8", "space_group": "I-42m", "property": "point defect", "of": {"defect": "F on O's site", "site": ["O", "8i", 0.208, 0.208, 0.1572]}, "method": {"name": "r²SCAN supercell at one k-point, searched from several starting structures in PBEsol, corrected for its size, and set against HSE06's band edges", "program": "VASP 6.6.1, with our DFT code for the band edges and the permittivity, and pydefect 0.10.1 for the correction", "known_error": "Twenty donors' levels were 0.15 eV from measured ones on average, but the seven deeper than 0.1 eV were 0.4 off and the worst 1.4; formation energies were 0.5 eV off for Schottky and Frenkel pairs, nearly all in halides, and a like calculation of neutral oxygen vacancies was 0.8 eV off."}, "notes": ["Charges from +1 to −1 were calculated, in a supercell of 60 atoms whose images lie 9.5 Å apart. There, at one mean-value k-point, away from Γ, VASP relaxed nine defect structures with PBEsol, and then, with r²SCAN, the best at each charge that the defect held. A relaxation stops, often at its first step in the second functional, once it is predicted to gain under 4 meV more in the first or 8 meV in the second, and that gain is counted. One that runs out of steps may have up to 50 meV left. The size correction (after Kumagai and Oba) uses a static permittivity of 17 to 56 by axis. Of two sites it is on the one that is lowest at a charge of +1, by 0.03 eV in PBEsol. Its other charges were started only there, and on another site its levels may differ.", "Only the nearest neighbours are listed, so longer bonds may be left out. In such a compound of Ti, HSE06's gap may be too wide as well as too narrow, and the levels' depths err with it. The edges' error also passes into the formation energies of charged states, and of those with a shallow or localised carrier.", "The remaining notes are on the crystal's structure and ground state.", "In a wide-gap oxide of Ti, V, Nb, Ta, Mo or W, the gap in r²SCAN is typically 0 to 15% below the measured edge of absorption, by our tests."], "caution": "Some of these results are doubtful; see the notes after them.", "structure": {"cell": {"a": 5.012, "c": 10.408}, "sites": [["Hf", "2a", 0, 0, 0], ["Hf", "4d", 0, 0.5, 0.25], ["Ti", "2b", 0, 0, 0.5], ["O", "8i", 0.208, 0.208, 0.1572], ["O", "8i", 0.2238, 0.2238, 0.4084]], "relaxed_in": "r²SCAN", "starting_structure": "an ordered model of a disordered alloy, made by putting other elements into a structure from the Materials Project or the Crystallography Open Database and relaxing it with the learned potential PET-OMat"}, "values": {"host_band_gap_eV": 5.16, "stable_charges": [1], "further_charges_may_be_stable": true, "transition_levels": [], "formation_energy_with_fermi_level_at_valence_band_top_eV": {"+1": -3.52}, "formation_energy_with_fermi_level_in_mid_gap_eV": -0.94, "growth_for_these_energies": {"favours_the_defect": "most", "chemical_potentials_from_elements_at_0_K_eV": {"F": -4.13, "O": -3.78}, "in_equilibrium_with": ["the phases into which the crystal would decompose, in its place", "solid HfO₂ from the Materials Project", "solid Ti₃O₅F (structure by analogy)"]}}, "ground_state": {"method": "r²SCAN", "program": "our DFT code", "energy_above_hull_meV_per_atom": 35, "magnetic_order": "none"}, "repeats": [{"of": "the study of a defect", "report": ["With r²SCAN, our DFT code recomputed the charge states that are stable or nearly so, on VASP's structures, with its own PAW files and elemental energies. The conditions of growth, the permittivity and HSE06's shift of the band edges weren't recomputed. Our DFT code's orbitals weren't examined, so VASP's runs decide which states count, and which of them move with a band edge. VASP's values are in brackets. Counting from the valence-band top, it has (+1/0) at 4.29 eV (4.21 eV). The defect's formation energy in mid-gap is −0.83 eV (−0.94 eV), and its emission peaks at 3.24 eV (3.25 eV). The band is 0.68 eV wide (0.65 eV) at 300 K, but that keeps the phonons' energy from VASP's forces. The light is that of the transition that was picked from VASP's levels, and its relaxation is 1.04 eV (0.96 eV).", "VASP finds no acceptor level, and the states that our DFT code repeated give none.", "The light's figures are only for information in both codes.", "The repeat doesn't remove any doubt that the notes give."], "run_times": {"this_calculation": ["Our DFT code, r²SCAN single point, 3 runs (60 atoms, 1 k-point): from 20 s (charged cell) to 27 s on 4 vCPUs (AMD EPYC), summing to 71 s.", "pydefect, finite-size charge corrections, 2 runs: 2 s each on 4 vCPUs (AMD EPYC).", "Our DFT code, r²SCAN single point with band energies, 2 runs (12 atoms, 147 k-points): 16 s (bands at 15 k-points) and 18 s (bands at 26 k-points) on 4 vCPUs (AMD EPYC).", "Together these used 7.3 vCPU-minutes."]}}], "notes_on_the_results": {"notes": ["Aligned by the mean electrostatic potential, HSE06's valence-band top lies 0.67 eV below r²SCAN's, and its conduction-band bottom 0.64 eV above r²SCAN's, whose gap is 3.84 eV with the supercell's settings. These values leave out spin–orbit coupling, which hardly changes the ground state's gap. Unless it is said below, a deep level stays put while those edges move, so its depth changes by that edge's shift.", "It isn't known whether the defect can turn negative.", "At a charge of +1, it has 3 Hf at 2.13 to 2.40 Å and 3 O at 2.46 to 2.50 Å, where O had 3 Hf at 2.04 to 2.20 Å and 3 O at 2.54 to 2.62 Å. At a charge of 0 the defect has the localised electron. 87% of its orbital is on one Ti. The Ti's 7 bonds to O, of 1.85 to 2.59 Å, change by between −0.09 and +0.12 Å.", "These energies put the crystal 35 meV per atom above its competing phases of other formulas, so it is taken as level with them, which narrows the chemical potentials' range or fixes them.", "The following capture's numbers are only for information, and aren't settled, since the energy of one of its two charges isn't. At a charge of 0 the defect can capture a hole from the valence-band top, which frees 4.21 eV. The atoms then move, by 2.3 amu^½ Å in mass-weighted distance, and give 0.96 eV to phonons, so the emission peaks at 3.25 eV. Of that relaxation, 0.36 eV is the correction for the cell's size, mostly for the ions' polarisation beyond it. The motion and its forces are only those within the cell. By the forces that set off that motion, the phonons' mean energy is 70 meV, and so the Huang–Rhys factor is 14. That makes the band 0.61 eV wide at half its height in the cold, and 0.65 eV at 300 K. The two states' parabolas cross 2.7 eV up, which is the classical barrier to capture without light. Any error in HSE06's gap passes into these energies.", "An electron traps itself beside it by 0.95 eV, and in the perfect crystal by 0.86 eV, so the defect hardly binds it, and the energy and levels at a charge of 0 aren't counted.", "These numbers aren't settled, and are only for information. With the Fermi level at the valence-band top, the formation energy came out at 0.69 eV at a charge of 0. A localised carrier's energy is from an orbital of the distorted cell without it, and moves with its band edge from r²SCAN to HSE06. Counted from the valence-band top, the runs put the level (+1/0) at 4.21 eV.", "F₂ and O₂ are taken as no richer than at 1000 K and 1 bar, and all else is at 0 K. With the Fermi level less than 3.52 eV above the valence-band top its energy is below zero, so it would form until it had pushed the Fermi level back."]}, "run_times": {"this_property": ["Our DFT code, HSE06 single point with band energies (12 atoms, 75 k-points, bands at 5 k-points): 58 s on 16 vCPUs (AMD EPYC).", "Our DFT code, r²SCAN single point with band energies (12 atoms, 147 k-points, bands at 4 k-points): 11 s on 4 vCPUs (AMD EPYC).", "Our DFT code, r²SCAN DFPT Γ-point phonons, permittivity and Born charges with their ground state (12 atoms, 75 k-points, 75-point k-mesh for the density and further k-points of its own for the field's response): 20 s on 16 vCPUs (AMD EPYC).", "Our DFT code, r²SCAN DFPT Γ-point phonons with their ground state (12 atoms, 288 k-points): 49 s on 16 vCPUs (AMD EPYC).", "pydefect, finite-size charge corrections, 11 runs: 1 to 3 s each on 4 vCPUs, summing to 21 s.", "Its runs, timed or not, include those on the perfect crystal, and any on an element, but not those behind its hull of competing phases."]}}